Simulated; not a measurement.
{"formula": "Ca2Ni3Cu4", "space_group": "Fmmm", "property": "Bader charges", "method": {"name": "r²SCAN, with Bader's analysis of the density", "program": "our DFT code", "known_error": "In our tests on over 100 crystals, our DFT code's and VASP's mean charges of an element differed by 0.01 e in the median, and by about 0.3 e at most, in perchlorates, where our DFT code's match a calculation with all the electrons."}, "notes": ["A Bader charge is not an oxidation state: in a salt it's usually smaller, and in an alloy it also counts how the atoms share the space.", "Our own script averages the atoms' charges, and gives any maximum of the density on a bond between two like atoms of a non-metal or metalloid to those atoms.", "Electrons between the atoms, as in an electride, count as an atom's unless the density has a maximum there."], "values": {"mean_charges_e": {"Ca": 1.31, "Ni": -0.4, "Cu": -0.35}, "mean_basin_volumes_Å3": {"Ca": 12.4, "Ni": 14.2, "Cu": 16.1}}, "structure": {"cell": {"a": 4.814, "b": 8.794, "c": 12.431}, "sites": [["Ca", "8i", 0, 0, 0.3683], ["Ni", "4a", 0, 0, 0], ["Ni", "8e", 0.25, 0.25, 0], ["Cu", "16m", 0, 0.181, 0.1647]], "relaxed_in": "r²SCAN", "starting_structure": "a calculated one from the Alexandria database"}, "ground_state": {"method": "r²SCAN", "program": "our DFT code", "energy_above_hull_meV_per_atom": 44, "magnetic_order": "none"}, "run_times": {"this_property": ["Our DFT code, r²SCAN single point with Bader charges (9 atoms, 640 k-points): 39 s on 4 vCPUs (AMD EPYC)."]}}